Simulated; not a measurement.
{"what": "The passage of one Fe atom through graphene with a Stone–Wales defect.", "series": ["Metals through graphene with a Stone–Wales defect (the metal changes)", "Fe through openings in graphene (the opening changes)", "Fe through sheets with a Stone–Wales defect (the sheet changes)"], "method": "Plane-wave PAW DFT in our DFT code, with a smooth cutoff about 510 eV, Gaussian smearing of 0.05 eV, a dipole correction and a search for lower electronic states at each minimum and top. Structures, and every value that names no other method, are from r²SCAN+rVV10 on a shifted 2×2 k-mesh, at its own lattice constant. The values of HSE06+rVV10, rev-vdW-DF2, RPBE are single points at those structures, and not their own minima or saddles. HSE06's rVV10 has our DFT code's own fitted damping. RPBE has no dispersion. Each value under energies includes the change that r²SCAN+rVV10 gave on a shifted 4×4 k-mesh. The periodic cell is neutral, with one guest, and the sheet free-standing, with no substrate, metal film or field. Energies are static, with no zero-point or thermal terms, and with collinear spin and no spin–orbit coupling.", "search": "The learned potential PET-MAD-S 1.6 proposed the structures: it dropped the atom on up to ten spots of each face (or of one, where they're alike) and put it at 16 random places in the sheet, all within 2.5 Å of the defect's middle, and relaxed 14 ways through, of which 2 had their minima relaxed in DFT. The minima and tops given here were then relaxed in r²SCAN+rVV10, with every atom free and the cell fixed, the tops by a climbing elastic band. The atom was also dropped into the widest channel in r²SCAN+rVV10 itself. The path is the lowest over all those hops, which may be joined through copies by symmetry. Hops that looked far lower than the highest weren't climbed. No path was tried on which the atom stays behind in place of one of the sheet's, so a lower route may exist.", "lab_check": "The barriers are unchecked, as we found no measured one for a metal's passage through a known opening. Against related measurements, mostly on supported sheets or bulk crystals, r²SCAN+rVV10 missed two of our marks. Taking a top under the free atom's energy plus 0.3 eV as passable, it gave 4 of 5 reported outcomes (3 of them inferred with DFT's help), but not the only one that was blocked, Au at bilayer silica. For K on graphene it gave a binding 46% (0.46 eV) stronger, and a height just over 7% lower, than those on graphite, against marks of 25% and 7%. It met our marks on 6 bond lengths in graphene's holes (1.2% off on average; 4 are EXAFS fits of N-doped carbon powders) and on adatoms' sites and magnetism (5 of 6 right, but not Co's site).", "known_errors": "The search can miss a lower path or minimum. A second one, with other random starts and twice the effort, moved 5 of 58 random cases' barriers by over 0.1 eV: one down by 0.4 eV (53%), and four up by 8 to 14%. Another learned potential led DFT to a barrier over 0.1 eV lower in 2 of 27 (by 4 to 5%), and to such a deeper minimum in 1 of 28 (by 7% of its binding). Cells about twice as large moved 10 barriers by 0.05 eV on average (1.5% of their mean, but 45% of the smallest), and their binding energies by up to 7%, though the cases that depend most on the k-mesh weren't among them. In 4 cases VASP, on the same structures, differed by up to 0.02 eV in the barrier (at most 8%) and up to 0.13 eV in the binding energy (29% of that one).", "definitions": "A minimum counts if the guest has pulled none of the sheet's atoms from its place and lies within 3.3 Å of the defect's axis, or else only where no other was found. A landing is the lowest such one that an atom dropped from that side relaxed into, which can lie within the sheet, or at which the proposed paths stopped at over 0.5 Å from the middle on that side, if the way from there has the same top. A barrier is the path's top over that landing, so it leaves out the energy to get away again afterwards. The binding energy is the free atom's and the empty sheet's, less that of the deepest minimum that counts, which needn't lie on the path. A height is over the sheet's middle plane, as that lies about the atom. The solid metal is bcc Fe.", "empty_sheet": {"cell": "C72", "unstrained_lattice_constant_A": 2.455, "faces_are_alike": true, "widest_straight_channel_radius_to_the_nuclei_A": 1.5, "buckling_A": 1.22, "cell_moment_muB": {"r²SCAN+rVV10": 0.0, "HSE06+rVV10": 0.0, "rev-vdW-DF2": 0.0, "RPBE": 0.0}, "work_function_of_the_upper_face_eV": 4.31, "about": "This is the lowest form that was found from starts near the plain cut. One whose atoms have hopped to other sites could be lower.", "largest_move_as_the_opening_relaxed_A": 0.65}, "free_atom_moment_muB": {"r²SCAN+rVV10": 4.0, "HSE06+rVV10": 4.0, "rev-vdW-DF2": 4.0, "RPBE": 4.0}, "outcome": "In r²SCAN+rVV10 the cell's moment is 4 μB at the upper landing and 0 at the top, so the barrier assumes that the spin changes freely on the way.", "energies": {"barrier_from_above_eV": {"r²SCAN+rVV10": 3.02, "HSE06+rVV10": 4.1, "rev-vdW-DF2": 2.22, "RPBE": 2.58}, "binding_energy_eV": {"r²SCAN+rVV10": 1.42, "HSE06+rVV10": 0.93, "rev-vdW-DF2": 1.3, "RPBE": 0.69}, "top_over_the_free_atom_eV": {"r²SCAN+rVV10": 1.59, "HSE06+rVV10": 3.17, "rev-vdW-DF2": 0.91, "RPBE": 1.9}, "deepest_minimum_over_the_solid_metal_eV": {"r²SCAN+rVV10": 3.46}, "top_over_the_solid_metal_eV": {"r²SCAN+rVV10": 6.48}, "deepest_minimum_over_an_adatom_on_the_perfect_sheet_eV": {"r²SCAN+rVV10": -0.76, "HSE06+rVV10": -0.79, "rev-vdW-DF2": -0.76, "RPBE": -0.71}, "top_over_an_adatom_on_the_perfect_sheet_eV": {"r²SCAN+rVV10": 2.25, "HSE06+rVV10": 3.31, "rev-vdW-DF2": 1.46, "RPBE": 1.87}}, "agreement": {"barrier_from_above": "The 4 functionals span 1.88 eV (62% of r²SCAN+rVV10's value), and agree on the sign.", "binding_energy": "The 4 functionals span 0.73 eV (51% of r²SCAN+rVV10's value), and agree on the sign.", "top_over_the_free_atom": "The 4 functionals span 2.26 eV (142% of r²SCAN+rVV10's value), and agree on the sign."}, "rates": {"about": "log₁₀ of the passages a second of an atom at the upper landing, by Arrhenius's law with an assumed, and not calculated, attempt frequency of 10¹³ per second. It leaves out getting away on the far side, and the atom's leaving by easier ways.", "at_100_C": {"r²SCAN+rVV10": -27.8, "HSE06+rVV10": -42.4, "rev-vdW-DF2": -17.0, "RPBE": -21.8, "spread_in_decades": 25.4}, "at_400_C": {"r²SCAN+rVV10": -9.6, "HSE06+rVV10": -17.7, "rev-vdW-DF2": -3.6, "RPBE": -6.3, "spread_in_decades": 14.1}}, "landing_from_above": {"height_A": 1.75, "nearest_neighbours_A": {"C": [2.04, 2.17, 2.27, 2.27]}, "guest_hirshfeld_moment_muB": 3.86, "guest_bader_charge_e": 0.57, "largest_move_of_a_sheet_atom_A": 0.37, "cell_moment_muB": {"r²SCAN+rVV10": 4.0, "HSE06+rVV10": 4.0, "rev-vdW-DF2": 4.0, "RPBE": 4.0}, "work_function_of_the_upper_face_eV": 4.31}, "top_of_the_path": {"height_A": 1.1, "nearest_neighbours_A": {"C": [1.71, 1.79, 1.8, 2.27]}, "guest_hirshfeld_moment_muB": 0.0, "guest_bader_charge_e": 0.75, "sheet_bonds_opened": ["C–C from 1.47 to 2.22 Å", "C–C from 1.47 to 2.37 Å"], "largest_move_of_a_sheet_atom_A": 1.09, "cell_moment_muB": {"r²SCAN+rVV10": 0.0, "HSE06+rVV10": 0.0, "rev-vdW-DF2": 0.0, "RPBE": 0.0}, "work_function_of_the_upper_face_eV": 4.03, "energy_of_bending_the_sheet_alone_eV": 7.13}, "path": {"about": "From above to below, in r²SCAN+rVV10, without the finer mesh. Energies count from the landing from above, and the images' include the smearing's entropy.", "steps": [{"minimum_eV": 0.0, "height_A": 1.75, "nearest_neighbours_A": {"C": [2.04, 2.17, 2.27, 2.27]}}, {"hop": "climbed", "top_eV": 3.03, "images_height_A": [1.75, 1.75, 1.1, 0.89, 0.72, 1.0, 0.72, 0.12], "images_eV": [0.0, 0.46, 3.03, 2.47, 2.26, 2.26, 2.26, 1.99], "images_cell_moment_muB": [4.0, 4.0, 0.0, 2.0, 2.0, 2.0, 2.0, 4.0]}, {"minimum_eV": 1.99, "height_A": 0.12, "nearest_neighbours_A": {"C": [1.87, 1.87, 1.94, 1.94, 2.17, 2.17]}}, {"hop": "climbed", "top_eV": 2.5, "images_height_A": [0.12, -0.51, -0.97, -1.07, -1.03], "images_eV": [1.99, 2.5, 1.51, 1.15, 1.05], "images_cell_moment_muB": [4.0, 4.0, 4.0, 2.0, 2.0]}, {"minimum_eV": 1.05, "height_A": -1.03, "nearest_neighbours_A": {"C": [1.81, 1.81, 1.86, 1.86]}}, {"hop": "climbed", "top_eV": 1.99, "images_height_A": [-1.03, -0.99, -0.98, -1.3, -1.89, -1.74, -1.69, -1.93, -1.75], "images_eV": [1.05, 0.98, 1.1, 1.99, 0.83, 0.24, 0.2, 0.17, 0.0], "images_cell_moment_muB": [2.0, 0.0, 0.0, 2.0, 4.0, 4.0, 4.0, 4.0, 4.0], "its_dips_relaxed": [{"minimum_eV": 0.97, "height_A": -0.99, "nearest_neighbours_A": {"C": [1.76, 1.8, 1.82, 1.88]}}]}, {"minimum_eV": 0.0, "height_A": -1.75, "nearest_neighbours_A": {"C": [2.04, 2.17, 2.27, 2.27]}}], "crosses_this_far_from_the_axis_A": 0.2, "higher_paths_tops_eV": [3.44]}, "structures": {"about": "Cartesian positions in Å, from r²SCAN+rVV10, of the guest and of 24 of the sheet's atoms about its way.", "cell": [[14.728, 0.0, 0.0], [-7.364, 12.755, 0.0], [0.0, 0.0, 14.0]], "empty": ["C -0.31 -0.54 -0.22", "C 0.31 0.54 0.22", "C -1.68 2.41 0.21", "C -0.36 1.84 0.38", "C -1.77 3.87 0.25", "C 1.77 -3.87 -0.25", "C 0.36 -1.84 -0.38", "C 1.68 -2.41 -0.21", "C 1.77 0.61 0.38", "C 2.93 -0.25 0.21", "C 0.72 2.67 0.61", "C 1.95 1.96 0.61", "C 0.66 4.04 0.56", "C 2.92 -1.69 0.00", "C 3.17 2.60 0.56", "C -4.24 -0.40 -0.25", "C -4.34 -1.82 -0.37", "C -3.17 -2.60 -0.55", "C -2.93 0.25 -0.21", "C -1.77 -0.61 -0.38", "C -2.92 1.69 0.00", "C -0.66 -4.04 -0.55", "C -1.95 -1.96 -0.61", "C -0.72 -2.67 -0.61"], "landing_from_above": ["Fe -0.63 -1.08 1.33", "C -0.28 -0.49 -0.59", "C 0.29 0.51 0.18", "C -1.69 2.41 0.12", "C -0.38 1.82 0.33", "C -1.77 3.87 0.20", "C 1.78 -3.87 -0.30", "C 0.38 -1.82 -0.57", "C 1.71 -2.41 -0.34", "C 1.77 0.59 0.33", "C 2.93 -0.25 0.12", "C 0.71 2.65 0.60", "C 1.94 1.93 0.60", "C 0.65 4.02 0.57", "C 2.93 -1.69 -0.12", "C 3.16 2.58 0.57", "C -4.24 -0.39 -0.30", "C -4.34 -1.82 -0.33", "C -3.17 -2.60 -0.43", "C -2.94 0.28 -0.34", "C -1.76 -0.58 -0.57", "C -2.93 1.70 -0.12", "C -0.66 -4.04 -0.43", "C -1.95 -1.96 -0.57", "C -0.72 -2.67 -0.57"], "top_of_the_path": ["Fe -0.54 0.09 0.84", "C 0.07 -0.60 -1.24", "C 0.74 0.06 -0.29", "C -1.83 2.50 0.20", "C -0.61 1.85 0.50", "C -1.84 3.92 0.17", "C 1.80 -3.89 -0.28", "C 0.46 -1.93 -0.75", "C 1.77 -2.47 -0.48", "C 1.97 0.52 0.07", "C 3.10 -0.29 -0.09", "C 0.62 2.55 0.50", "C 1.90 1.87 0.43", "C 0.61 3.95 0.42", "C 3.01 -1.72 -0.33", "C 3.12 2.54 0.42", "C -4.30 -0.36 -0.20", "C -4.33 -1.79 -0.16", "C -3.13 -2.54 -0.17", "C -3.06 0.34 -0.20", "C -1.88 -0.46 -0.21", "C -3.04 1.76 -0.03", "C -0.66 -3.97 -0.14", "C -1.92 -1.87 -0.28", "C -0.70 -2.61 -0.36"]}, "run_times": ["relaxation with r²SCAN+rVV10 in our DFT code (2 atoms): 4 s on 8 vCPUs (AMD EPYC).", "starting structures, relaxed by the learned potential PET-MAD-S 1.6 (72 atoms): 119 s on 4 vCPUs (AMD EPYC).", "r²SCAN+rVV10 relaxations in our DFT code, with searches for lower electronic states, 16 runs (72 to 73 atoms): 77 to 961 s each on 16 vCPUs (AMD EPYC, Intel Xeon).", "a search for resting places and paths, by the learned potential PET-MAD-S 1.6 (73 atoms): 1,032 s on 8 vCPUs (Intel Xeon).", "r²SCAN+rVV10 climbing elastic band in our DFT code, with a search for lower electronic states at its top, 6 runs (73 atoms): 684 to 2,257 s each on 16 vCPUs (AMD EPYC).", "single points in our DFT code, with searches for lower electronic states, by r²SCAN+rVV10, rev-vdW-DF2, RPBE, 4 runs (1 to 73 atoms): 396 to 1,116 s each on 16 vCPUs (AMD EPYC, Intel Xeon).", "HSE06+rVV10 single point in our DFT code, started from r²SCAN+rVV10's, with searches for lower electronic states, 4 runs (1 to 73 atoms): 28 to 55 s each on one H200.", "single points in our DFT code, with searches for lower electronic states, by r²SCAN+rVV10 (72 atoms): 99 s on 16 vCPUs (AMD EPYC).", "r²SCAN+rVV10 relaxation of the solid metal in our DFT code (1 atoms): 9 s on 8 vCPUs (AMD EPYC)."]}